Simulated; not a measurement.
{"formula": "VFe2Ni", "space_group": "R-3m", "property": "electric field gradients and quadrupole couplings", "method": {"name": "r²SCAN", "program": "our DFT code", "known_error": "In our tests on 74 crystals, none a known magnet or with a U, 83 quadrupole couplings lay typically 10% from the measured ones, but small ones can be far off, and in four salts with nearly degenerate d orbitals Fe's Mössbauer splittings were mostly 1.6 to 3 times too large."}, "notes": ["The gradients are for atoms at rest. Vzz is the tensor's principal value of largest size. A coupling is the size of eQVzz/h, for the isotope's tabulated quadrupole moment Q (Stone, IAEA, INDC(NDS)-0833, 2021). A site's number counts its element's sites in the structure's order.", "The gradient at Ni is less sure than the known error says. In our repeats of gradients over 0.3 × 10²¹ V/m² that passed our other checks, our DFT code's and VASP's sizes differed by over a quarter at 17 of 48 sites of Ni and 12 of 44 of Ir, against 4% of all others.", "The gradients are those of the magnetic state, whose order, uneven filling of the orbitals or slight distortion can give a site a gradient or an asymmetry that the structure's symmetry forbids. Where it makes a site's atoms differ, the largest is given. An NQR line leaves out the hyperfine field of that order, which would split it.", "The remaining notes are on the crystal's structure and ground state.", "r²SCAN puts the magnetic metals Cr, Fe and Co too low in energy beside many of their compounds, so one that has been made can seem unstable, most of all where that element is among its competing phases.", "r²SCAN can give a metal moments that are too large, or that the real one lacks, and can choose the wrong order."], "caution": "Some of these results are doubtful; see the notes after them.", "values": {"sites": {"V1": {"Vzz_1e21_V_per_m2": -3.64, "asymmetry": 0.0, "Vzz_axis": "along c", "isotope": "51V", "quadrupole_coupling_size_MHz": 4.57, "highest_NQR_line_MHz": 0.98}, "V2": {"Vzz_1e21_V_per_m2": 0.75, "asymmetry": 0.0, "Vzz_axis": "along c", "isotope": "51V", "quadrupole_coupling_size_MHz": 0.94, "highest_NQR_line_MHz": 0.202}, "Fe": {"Vzz_1e21_V_per_m2": -3.03, "asymmetry": 0.11}, "Ni": {"Vzz_1e21_V_per_m2": 1.38, "asymmetry": 0.33, "isotope": "61Ni", "quadrupole_coupling_size_MHz": 5.41, "highest_NQR_line_MHz": 2.75}}}, "structure": {"cell": {"a": 5.048, "c": 19.135}, "sites": [["V", "3a", 0, 0, 0], ["V", "6c", 0, 0, 0.2257], ["Fe", "18h", 0.1646, 0.8354, 0.5567], ["Ni", "9e", 0.5, 0, 0]], "relaxed_in": "r²SCAN", "starting_structure": "a guess, made by putting other elements into another crystal's structure, and relaxing or resizing it with learned potentials"}, "ground_state": {"method": "r²SCAN", "program": "our DFT code", "energy_above_hull_meV_per_atom": 117, "magnetic_order": "ferrimagnetic"}, "notes_on_the_results": {"notes": ["By Löwdin's projections, V1's d orbitals hold 3.96 electrons, and dxy + dx²−y² − (dxz + dyz)/2 − dz² is −0.14, with z along the axis of Vzz; V2's d orbitals hold 3.96 electrons, and dxy + dx²−y² − (dxz + dyz)/2 − dz² is +0.05, with z along the axis of Vzz. These counts move charge from anions to cations, so they compare only between sites with like neighbours, and to about 0.03 electron. A positive imbalance makes Vzz more positive, but uneven p orbitals, which aren't counted, often outweigh it.", "At Fe and Ni, a coarser mesh of k-points may change the gradient by up to a quarter, or by 0.04 × 10²¹ V/m² where it is small.", "The remaining notes are on the crystal's structure and ground state.", "Another structure of this formula, one from Alexandria in space group P4/mmm, lies 62 meV per atom below the crystal."]}, "run_times": {"this_property": ["Our DFT code, r²SCAN single point with electric field gradients, 2 runs (12 atoms, spin-polarised): 45 s (700 k-points) and 79 s (1,600 k-points) on 16 vCPUs (Intel Xeon).", "Our DFT code, r²SCAN single point (12 atoms, 700 k-points, spin-polarised): 46 s on 16 vCPUs (Intel Xeon).", "Together these used 45 vCPU-minutes."]}}